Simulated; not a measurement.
{"film": "hydrogenated amorphous silicon carbonitride (SiCN:H) with 39% H", "guest": "Ir", "charge": "+1", "method": "Plane-wave PAW DFT in our DFT code, at Γ, in fixed periodic cells with one added atom of the guest. Many starts were proposed by a learned potential, and r²SCAN found every structure here, with a cutoff of 330 eV, coarse grids and a held total spin. Energies are single points at those structures, with a free spin and the program's search for lower electronic states, in r²SCAN, r²SCAN+rVV10 and PBEsol at 570 eV, and in HSE06 and DD-PBE0 at 510 eV. (The cutoffs are smooth, and the program's warnings quote their upper ends, 10% higher.) Another method may prefer another site, spin or path than r²SCAN's. DD-PBE0 is PBE0 with 1/ε∞ of exact exchange, here 0.3. A full shell with a wide gap was tested for a magnetic state only in r²SCAN. There is no spin–orbit coupling, and no thermal or zero-point term. A cell's highest filled and lowest empty Kohn–Sham levels are given where they lie at the guest, shifted for its images, which can put them outside the gap.", "cells": "The film is modelled by 5 periodic cells, with no surface, which were chosen from 12 for a low energy and a wide gap. Each was built from chosen groups, with no dangling bond, by Wooten, Winer and Weaire's bond switching on our own rough springs, at a chosen 1.9 g/cm³, so its chemistry is assumed, and a deposited film has more defects. The learned potential PET-MAD-S 1.6 then relaxed each, with or without a brief anneal, and kept whichever of 50 or more local disturbances lowered it, and r²SCAN+rVV10 relaxed it to zero stress. This record uses 4 of them.", "check_against_measurements": "This film and charge haven't been checked. In the method's main check, which it missed, singly charged ions' barriers in SiO₂ and As₂Se₃ were about a quarter too low. Six looser comparisons were from 56% too low to 31% too high, and four disputed or doubtful measurements were missed by factors of 2 to 9.", "known_errors": "Cells' barriers scatter by a median 21% of their mean. A missed chain leaves a barrier too high, and a missed site too low. Searched twice as hard from another seed, 11 barriers under 2.8 eV moved by a mean of 7% (37% at worst). Higher ones are usually too high: 11 moved by a mean of 12% (39% at worst), mostly downwards. The RPA, at r²SCAN's structures, differed from 113 full shells' barriers by a mean of 4%, and VASP's r²SCAN from 14 barriers by 1%. In cells four times as large, 9 barriers at charge +1 moved by a mean of 1.4%, and 3 other saddles weren't found again. Real films have rarer and deeper traps, and other defects, than a few small cells do.", "film_alone": {"atoms_in_a_cell": {"Si": 36, "N": 22, "C": 28, "H": 54}, "density_g_per_cm3": 1.89, "r²SCAN_permittivity_at_Γ_as_a_median_of_three_cells": {"static": 4.92, "optical": 3.31}, "gap_at_Γ_eV": {"r²SCAN": 4.04, "r²SCAN+rVV10": 3.95, "PBEsol": 3.52, "HSE06": 4.76, "DD-PBE0": 5.89}}, "definitions": "A cell's barrier is the highest top on the lowest chain of hops found that takes the guest from its lowest site to a site at least 10 Å away, and counts from the lowest site. The search, in r²SCAN, pulled the guest from the low sites in many directions, ran elastic bands between some of them, converged the saddles that mattered, and relaxed to both sides of each. The other methods were run only at the first site and r²SCAN's one or two highest tops, so they can miss their own highest. It's that atom's own barrier, with no field and no other defect. The charge is the whole cell's, and the barrier has no correction for its images. The film's strain energy is that of its atoms as they stand, with the guest taken away, over the untouched film. Its lasting change compares the last site with the first, each emptied and relaxed. Two of the film's atoms count as bonded up to 0.33 Å over their covalent radii's sum, unless both are Si, Ge, B or P and they share two or more N, O or C neighbours. A bond is listed as broken or made only if their distance also changes by over 0.5 Å, and a metal's contacts with metals, Si or Ge aren't listed.", "this_charge's_mean_energy_over_the_stablest_at_mid-gap_eV": {"r²SCAN": 0.51, "HSE06": 0.2}, "mean_barrier_eV": {"r²SCAN": 3.56, "r²SCAN+rVV10": 3.61, "PBEsol": 3.75, "HSE06": 3.7, "DD-PBE0": 3.75}, "methods_spread_percent_of_r²SCAN's": 5, "methods_agree_on_the_cells'_order": false, "rates": {"about": "log₁₀ of the rate a second of such a move, from each method's mean barrier, with an assumed prefactor of 10¹³ a second, no field, and the film and the charge unchanged. An error of 0.2 eV is 1.5 powers of ten at 400 °C.", "100 °C": {"r²SCAN": -35.1, "r²SCAN+rVV10": -35.8, "PBEsol": -37.6, "HSE06": -37.0, "DD-PBE0": -37.6, "r²SCAN's_slowest_and_fastest_cells": [-43.4, -32.1]}, "400 °C": {"r²SCAN": -13.7, "r²SCAN+rVV10": -14.0, "PBEsol": -15.1, "HSE06": -14.7, "DD-PBE0": -15.1, "r²SCAN's_slowest_and_fastest_cells": [-18.3, -12.0]}}, "by_cell": {"cell 1": {"search": "8 paths that a learned potential proposed, 276 pulls (112 of them drawing together atoms of the film that had lost a bond) and 22 bands met 223 sites and 42 converged saddles, in 21,600 force calls, of which the last 7,840 gained little or nothing.", "barrier_eV": {"r²SCAN": 4.18, "r²SCAN+rVV10": 4.17, "PBEsol": 4.14, "HSE06": 4.35, "DD-PBE0": 4.41}, "r²SCAN": {"lowest_site": {"film's_bonds_changed": {"broken": {"Si–C": 1, "Si–H": 2}, "made": {"Si–N": 1}}, "neighbours_Å": "H 1.66, H 1.66, C 2.06, Si 2.27, Si 2.32", "guest's_Bader_charge_e": -0.91, "cell's_moment_μB": 0, "lowest_empty_level": {"over_the_film's_valence_edge_eV": 1.91, "share_on_the_guest": 0.31}, "film's_strain_energy_eV": 6.11, "atoms_within_3.6_Å_of_the_guest_xyz": "H 1.04 1.28 -0.16; H 1.35 0.76 0.61; C -1.52 -1.33 -0.42; Si -1.66 1.52 0.30; Si -0.55 0.26 2.24; N -1.27 1.86 1.94; Si -0.58 -2.94 -0.38; Si -2.71 -1.14 0.97; N -1.80 2.54 -1.07; H 2.82 -0.17 -1.73; N 0.99 -1.49 -2.80; H 0.51 0.32 3.27; C -1.86 -1.09 2.60; N 3.03 -0.98 -1.15; Si -2.60 -1.16 -1.96; N -3.35 0.58 0.63; H -0.48 1.37 -3.18; H 2.91 -1.22 1.54"}, "highest_top": {"distance_from_the_lowest_site_Å": 6.7, "film's_bonds_changed_since_then": {"broken": {"Si–C": 2, "Si–N": 1}, "made": {"Si–C": 1, "Si–H": 2}}, "neighbours_Å": "H 1.81, C 2.03, N 2.11, H 2.22, Si 2.28, Si 2.44", "guest's_Bader_charge_e": -0.22, "cell's_moment_μB": 0, "highest_filled_level": {"over_the_film's_valence_edge_eV": -0.28, "share_on_the_guest": 0.36}, "lowest_empty_level": {"over_the_film's_valence_edge_eV": 1.01, "share_on_the_guest": 0.34}, "film's_strain_energy_eV": 5.93, "atoms_within_3.6_Å_of_the_guest_xyz": "H -0.59 1.71 -0.03; C 1.40 -1.27 0.74; N -0.94 -0.44 1.84; H 1.90 1.14 -0.06; Si -0.96 0.18 -2.06; C -1.38 1.67 -0.94; H 2.04 -0.47 1.16; Si -2.05 -1.21 0.53; Si 0.49 -1.50 2.30; C -1.47 -1.53 -2.06; C 2.56 1.40 -0.92; H -0.99 2.53 -1.49; Si 2.70 -1.81 -0.50; Si 2.10 0.57 -2.54; C 0.36 0.67 -3.27; Si -2.06 0.68 2.67; H -2.41 -1.84 -1.63"}, "hops": [{"top_eV": 2.35, "neighbours_at_the_top_Å": "H 1.54, H 1.58, H 1.94, Si 2.32, C 2.65", "next_site_eV": 0.9, "neighbours_there_Å": "H 1.54, H 1.70, H 1.87, H 1.91, N 2.26, Si 2.31", "guest_moves_Å": 2.6, "film's_largest_move_Å": 2.4, "lesser_sites_passed": 4}, {"top_eV": 3.54, "top_is": "the highest point of a pull or a band, as no saddle converged", "neighbours_at_the_top_Å": "N 2.08, C 2.11, N 2.20, Si 2.26, Si 2.45", "next_site_eV": 2.07, "neighbours_there_Å": "C 2.00, N 2.05, Si 2.20, H 2.26, H 2.28", "guest_moves_Å": 4.6, "film's_largest_move_Å": 1.6, "lesser_sites_passed": 8}, {"top_eV": 3.62, "top_is": "the highest point of a pull or a band, as no saddle converged", "neighbours_at_the_top_Å": "H 1.84, H 1.99, C 2.15, Si 2.15, N 2.18", "next_site_eV": 1.64, "neighbours_there_Å": "H 1.80, H 1.98, C 2.05, N 2.13, Si 2.22", "guest_moves_Å": 0.7, "film's_largest_move_Å": 1.4}, {"top_eV": 4.18, "neighbours_at_the_top_Å": "H 1.81, C 2.03, N 2.11, H 2.22, Si 2.28, Si 2.44", "next_site_eV": 1.1, "neighbours_there_Å": "C 2.02, C 2.02, Si 2.31, Si 2.47", "guest_moves_Å": 3.0, "film's_largest_move_Å": 1.8, "lesser_sites_passed": 1}, {"top_eV": 2.98, "neighbours_at_the_top_Å": "H 1.55, C 2.11, Si 2.20, Si 2.55", "next_site_eV": 1.61, "neighbours_there_Å": "H 1.57, C 2.17, Si 2.22, Si 2.36, N 2.37, C 2.55", "guest_moves_Å": 2.4, "film's_largest_move_Å": 2.1, "lesser_sites_passed": 1}, {"top_eV": 3.87, "neighbours_at_the_top_Å": "H 1.53, H 1.53, H 1.58, H 2.01, H 2.25", "next_site_eV": 3.51, "neighbours_there_Å": "H 1.54, H 1.54, H 1.54, H 2.01, H 2.09, H 2.14", "guest_moves_Å": 3.6, "film's_largest_move_Å": 4.1, "lesser_sites_passed": 4}], "film's_bonds_changed_at_the_end": {"broken": {"Si–N": 1, "Si–H": 2, "C–H": 1}, "made": {"Si–C": 2, "Si–H": 2}}, "lasting_change_in_the_film_eV": -1.99}}, "cell 2": {"search": "9 paths that a learned potential proposed, 374 pulls (149 of them drawing together atoms of the film that had lost a bond) and 21 bands met 259 sites and 45 converged saddles, in 23,299 force calls, of which the last 7,591 gained little or nothing.", "barrier_eV": {"r²SCAN": 3.34, "r²SCAN+rVV10": 3.37, "PBEsol": 3.51, "HSE06": 3.49, "DD-PBE0": 3.55}, "r²SCAN": {"lowest_site": {"film's_bonds_changed": {"broken": {"Si–H": 2, "Si–N": 1, "Si–C": 1}, "made": {"Si–H": 1, "Si–N": 1}}, "neighbours_Å": "H 1.60, C 2.19, N 2.20, Si 2.29, Si 2.31, N 2.32", "guest's_Bader_charge_e": -0.33, "cell's_moment_μB": 0, "highest_filled_level": {"over_the_film's_valence_edge_eV": -0.03, "share_on_the_guest": 0.55}, "lowest_empty_level": {"over_the_film's_valence_edge_eV": 2.95, "share_on_the_guest": 0.22}, "film's_strain_energy_eV": 5.89, "atoms_within_3.6_Å_of_the_guest_xyz": "H 0.41 -0.99 -1.19; C -1.70 0.83 -1.11; N 1.77 -0.78 1.04; Si -0.95 -1.03 1.80; Si -0.93 2.11 -0.15; N -0.77 1.66 1.42; H -0.47 -2.44 -0.02; H 2.40 -1.06 0.29; H 2.18 1.83 0.62; C -1.31 -2.50 0.69; Si 2.36 0.80 1.68; H 1.24 0.81 -3.10; Si 1.65 -2.13 2.26; Si -3.45 0.49 -0.58; N -2.32 -0.47 2.64; Si -2.67 -2.29 -0.50; C 0.24 -1.51 3.24"}, "highest_top": {"distance_from_the_lowest_site_Å": 5.2, "film's_bonds_changed_since_then": {"broken": {"Si–H": 2, "Si–C": 1, "Si–N": 1}, "made": {"Si–H": 2, "Si–N": 1, "Si–C": 1}}, "neighbours_Å": "H 1.54, H 1.91, Si 2.17", "guest's_Bader_charge_e": -0.45, "cell's_moment_μB": 0.0, "guest's_Hirshfeld_moment_μB": 0.17, "highest_filled_level": {"over_the_film's_valence_edge_eV": -0.23, "share_on_the_guest": 0.44}, "lowest_empty_level": {"over_the_film's_valence_edge_eV": 1.14, "share_on_the_guest": 0.29}, "film's_strain_energy_eV": 5.15, "atoms_within_3.6_Å_of_the_guest_xyz": "H 0.29 0.22 1.49; H -1.55 -0.94 0.61; Si 0.82 -2.00 0.16; H 1.16 0.05 -2.12; H 1.12 2.32 -0.80; C 2.44 -1.20 -0.03; H -0.45 -0.40 -2.78; H -0.52 2.36 1.54; H -2.04 1.94 -0.76; H -2.43 0.85 1.56; C 0.64 -0.47 -2.93; H 2.95 -0.69 0.78; Si -1.62 -2.22 1.69; C 0.16 -2.76 1.71; C 0.55 -3.08 -1.32; H 0.76 -2.23 2.45; H -0.93 0.55 3.32"}, "hops": [{"top_eV": 3.34, "neighbours_at_the_top_Å": "H 1.54, H 1.91, Si 2.17", "next_site_eV": 1.53, "neighbours_there_Å": "H 1.55, C 2.04, Si 2.23, N 2.40", "guest_moves_Å": 8.7, "film's_largest_move_Å": 3.8, "lesser_sites_passed": 7}, {"top_eV": 3.22, "top_is": "the highest point of a pull or a band, as no saddle converged", "neighbours_at_the_top_Å": "H 1.90, Si 2.21, N 2.26", "next_site_eV": 0.28, "neighbours_there_Å": "C 2.08, Si 2.26, Si 2.39, Si 2.39", "guest_moves_Å": 1.4, "film's_largest_move_Å": 2.0}, {"top_eV": 2.37, "neighbours_at_the_top_Å": "C 2.01, Si 2.24, Si 2.27, Si 2.46", "next_site_eV": 0.28, "neighbours_there_Å": "C 2.08, Si 2.26, Si 2.39, Si 2.40", "guest_moves_Å": 0.0, "film's_largest_move_Å": 1.8}, {"top_eV": 2.92, "neighbours_at_the_top_Å": "C 1.91, Si 2.19, N 2.39", "next_site_eV": 1.51, "neighbours_there_Å": "C 1.83, Si 2.27, Si 2.34, N 2.60", "guest_moves_Å": 0.6, "film's_largest_move_Å": 2.2, "lesser_sites_passed": 1}, {"top_eV": 3.13, "neighbours_at_the_top_Å": "H 1.90, N 2.06, N 2.15, Si 2.35, Si 2.44, N 2.51, C 2.72", "next_site_eV": 1.6, "neighbours_there_Å": "H 1.56, C 2.13, N 2.15, C 2.16, N 2.33, Si 2.50", "guest_moves_Å": 0.7, "film's_largest_move_Å": 2.8, "lesser_sites_passed": 2}, {"top_eV": 3.32, "neighbours_at_the_top_Å": "N 2.10, N 2.12, C 2.31, C 2.33, Si 2.37, Si 2.47", "next_site_eV": 1.53, "neighbours_there_Å": "C 1.91, N 2.00, H 2.00, Si 2.31", "guest_moves_Å": 3.1, "film's_largest_move_Å": 3.3, "lesser_sites_passed": 2}], "film's_bonds_changed_at_the_end": {"broken": {"Si–H": 2, "Si–C": 1, "Si–N": 1, "C–H": 1}, "made": {"Si–H": 3, "Si–N": 1, "Si–C": 1, "C–H": 1}}, "lasting_change_in_the_film_eV": -1.66}}, "cell 3": {"search": "11 paths that a learned potential proposed, 539 pulls (216 of them drawing together atoms of the film that had lost a bond) and 12 bands met 376 sites and 76 converged saddles, in 32,756 force calls, of which the last 581 gained little or nothing.", "barrier_eV": {"r²SCAN": 3.34, "r²SCAN+rVV10": 3.39, "PBEsol": 3.6, "HSE06": 3.41, "DD-PBE0": 3.46}, "r²SCAN": {"lowest_site": {"film's_bonds_changed": {"broken": {"Si–N": 1, "Si–C": 2, "Si–H": 5, "C–H": 2}, "made": {"Si–H": 3, "Si–C": 1, "Si–N": 2, "C–H": 2}}, "neighbours_Å": "H 1.57, H 1.64, H 1.79, C 2.12, Si 2.14", "guest's_Bader_charge_e": -0.52, "cell's_moment_μB": 0, "highest_filled_level": {"over_the_film's_valence_edge_eV": -0.51, "share_on_the_guest": 0.21}, "lowest_empty_level": {"over_the_film's_valence_edge_eV": 2.41, "share_on_the_guest": 0.26}, "film's_strain_energy_eV": 7.35, "atoms_within_3.6_Å_of_the_guest_xyz": "H -0.98 -0.76 0.96; H -0.68 -0.77 -1.27; H 1.33 0.57 -1.05; C 1.11 0.47 1.75; Si -1.72 1.27 -0.01; H 1.28 -0.45 2.32; H -0.52 0.68 -2.58; H 2.16 -1.60 -0.41; H 2.08 0.93 1.52; Si 1.02 1.99 -1.69; H -0.46 -2.94 0.73; H 0.74 -2.24 -2.02; Si 0.06 1.56 2.77; N -0.25 1.64 -2.80; H 2.49 -1.69 1.32; N -1.57 2.88 -0.58; H -0.20 -2.36 2.35; C 2.65 -2.20 0.37; N -1.55 0.87 3.05; H -3.26 -1.21 -0.71; N 1.12 3.36 -0.62"}, "highest_top": {"distance_from_the_lowest_site_Å": 11.8, "film's_bonds_changed_since_then": {"broken": {"Si–H": 2, "Si–N": 1}, "made": {"Si–C": 1, "Si–H": 2}}, "neighbours_Å": "H 1.53, H 1.54, Si 2.24", "guest's_Bader_charge_e": -0.57, "cell's_moment_μB": 0, "film's_strain_energy_eV": 7.62, "atoms_within_3.6_Å_of_the_guest_xyz": "H -0.88 0.26 -1.22; H -0.63 -1.40 0.06; Si 1.72 -0.80 -1.18; H 0.98 2.42 -0.69; H 2.39 0.48 1.52; H -2.53 -0.95 1.23; H -1.16 -1.47 2.38; H 0.21 1.24 -2.75; H 0.84 1.05 2.94; N 2.88 0.47 -1.39; H 2.20 2.16 1.01; N 2.68 -1.94 -0.32; N 1.27 -1.42 -2.79; N -0.37 -1.79 2.94; C 2.93 1.40 1.28; H 2.61 1.22 -2.02"}, "hops": [{"top_eV": 1.89, "neighbours_at_the_top_Å": "H 1.53, H 1.60, N 2.18, Si 2.22", "next_site_eV": 0.85, "neighbours_there_Å": "H 1.54, H 1.55, H 2.07, N 2.09, Si 2.26", "guest_moves_Å": 6.3, "film's_largest_move_Å": 6.7, "lesser_sites_passed": 8}, {"top_eV": 1.8, "neighbours_at_the_top_Å": "H 1.53, H 1.55, H 1.78, H 2.02, Si 2.30", "next_site_eV": 0.36, "neighbours_there_Å": "H 1.53, H 1.57, H 2.06, N 2.18, Si 2.24", "guest_moves_Å": 0.3, "film's_largest_move_Å": 2.9}, {"top_eV": 1.36, "neighbours_at_the_top_Å": "H 1.53, H 1.58, H 1.58, N 2.16, Si 2.44", "next_site_eV": 0.36, "neighbours_there_Å": "H 1.53, H 1.57, H 2.06, N 2.18, Si 2.24", "guest_moves_Å": 0.0, "film's_largest_move_Å": 2.9, "lesser_sites_passed": 4}, {"top_eV": 1.72, "neighbours_at_the_top_Å": "H 1.56, H 1.63, H 1.69, H 2.06, N 2.31", "next_site_eV": 0.11, "neighbours_there_Å": "H 1.53, H 1.57, H 2.04, Si 2.28, N 2.43", "guest_moves_Å": 3.6, "film's_largest_move_Å": 2.6, "lesser_sites_passed": 6}, {"top_eV": 1.06, "neighbours_at_the_top_Å": "H 1.55, H 1.56, H 1.57, N 2.55, Si 2.62", "next_site_eV": 0.11, "neighbours_there_Å": "H 1.53, H 1.57, H 2.04, Si 2.29, N 2.43", "guest_moves_Å": 0.0, "film's_largest_move_Å": 2.4, "lesser_sites_passed": 1}, {"top_eV": 3.34, "neighbours_at_the_top_Å": "H 1.53, H 1.54, Si 2.24", "next_site_eV": 2.0, "neighbours_there_Å": "H 1.54, H 1.59, H 1.90, H 1.97, N 2.22, Si 2.28", "guest_moves_Å": 4.9, "film's_largest_move_Å": 4.4, "lesser_sites_passed": 4}], "film's_bonds_changed_at_the_end": {"broken": {"Si–H": 3, "Si–N": 1}, "made": {"Si–C": 1, "Si–H": 3}}, "lasting_change_in_the_film_eV": 2.02}}, "cell 4": {"search": "11 paths that a learned potential proposed, 607 pulls (262 of them drawing together atoms of the film that had lost a bond) and 34 bands met 465 sites and 68 converged saddles, in 42,603 force calls, of which the last 3,847 gained little or nothing.", "barrier_eV": {"r²SCAN": 3.41, "r²SCAN+rVV10": 3.49, "PBEsol": 3.74, "HSE06": 3.55, "DD-PBE0": 3.59}, "r²SCAN": {"lowest_site": {"film's_bonds_changed": {"broken": {"Si–H": 1}}, "neighbours_Å": "H 1.57, H 1.64, N 2.17, Si 2.25, N 2.37", "guest's_Bader_charge_e": -0.26, "cell's_moment_μB": 0, "lowest_empty_level": {"over_the_film's_valence_edge_eV": 2.64, "share_on_the_guest": 0.27}, "film's_strain_energy_eV": 4.66, "atoms_within_3.6_Å_of_the_guest_xyz": "H 0.06 0.95 -1.25; H 0.74 1.41 0.41; N -1.41 -1.42 -0.85; Si -2.25 0.11 0.00; N -0.39 -1.69 1.61; Si 1.40 0.82 1.95; N 2.05 -2.13 -0.49; Si -1.23 -2.71 0.39; H 1.60 0.68 -2.59; Si -1.25 -0.54 2.82; H 2.98 -0.59 0.88; C 2.51 -0.66 1.85; C -2.68 0.36 1.86; Si -0.93 -1.80 -2.58; Si 1.30 -2.10 2.18; C 0.23 0.52 3.32; H -2.24 2.60 0.24; H 2.87 -1.93 0.07; C 2.55 0.17 -2.44; Si 2.33 -1.65 -2.12; H 3.09 0.67 -1.64"}, "highest_top": {"distance_from_the_lowest_site_Å": 9.0, "film's_bonds_changed_since_then": {"broken": {"Si–H": 2, "C–H": 2}, "made": {"Si–H": 3, "C–H": 2}}, "neighbours_Å": "H 1.56, H 2.02, Si 2.21, Si 2.74", "guest's_Bader_charge_e": -0.32, "cell's_moment_μB": 0.0, "guest's_Hirshfeld_moment_μB": 0.13, "lowest_empty_level": {"over_the_film's_valence_edge_eV": 0.04, "share_on_the_guest": 0.45}, "film's_strain_energy_eV": 4.16, "atoms_within_3.6_Å_of_the_guest_xyz": "H -0.62 1.22 0.74; H 0.94 -1.75 -0.36; Si -0.42 1.14 -1.85; C 1.90 -1.15 -0.30; Si 2.44 0.02 1.26; N 2.20 1.58 0.50; H 1.80 2.30 1.09; C -2.45 0.66 -1.93; H 0.81 -0.04 3.13; Si 2.52 -0.41 -2.05; C 1.16 0.54 -3.05; C 1.90 0.00 3.06"}, "hops": [{"top_eV": 2.83, "top_is": "the highest point of a pull or a band, as no saddle converged", "neighbours_at_the_top_Å": "H 1.56, H 1.56, H 1.91, H 2.21, Si 2.27", "next_site_eV": 1.65, "neighbours_there_Å": "H 1.55, H 1.59, H 1.83, H 2.04, H 2.08, Si 2.29", "guest_moves_Å": 3.2, "film's_largest_move_Å": 2.9}, {"top_eV": 3.32, "neighbours_at_the_top_Å": "H 1.54, H 1.59, H 1.60, H 1.97, Si 2.32", "next_site_eV": 1.34, "neighbours_there_Å": "H 1.53, H 1.59, H 1.68, C 2.24, Si 2.35, C 2.37", "guest_moves_Å": 4.2, "film's_largest_move_Å": 4.4, "lesser_sites_passed": 5}, {"top_eV": 2.21, "neighbours_at_the_top_Å": "H 1.53, C 2.05, Si 2.23", "next_site_eV": 0.65, "neighbours_there_Å": "H 1.56, C 2.04, Si 2.28, Si 2.37, C 2.43, N 2.44", "guest_moves_Å": 2.9, "film's_largest_move_Å": 3.8, "lesser_sites_passed": 2}, {"top_eV": 2.13, "neighbours_at_the_top_Å": "H 1.58, H 1.75, C 2.11, Si 2.31, N 2.34, C 2.68", "next_site_eV": 1.21, "neighbours_there_Å": "H 1.56, H 1.57, Si 2.22, N 2.35, Si 2.62", "guest_moves_Å": 1.8, "film's_largest_move_Å": 2.7, "lesser_sites_passed": 1}, {"top_eV": 3.11, "neighbours_at_the_top_Å": "H 1.52, H 2.12, N 2.18, Si 2.27", "next_site_eV": 2.2, "neighbours_there_Å": "H 1.56, N 2.05, Si 2.27", "guest_moves_Å": 0.2, "film's_largest_move_Å": 3.2}, {"top_eV": 3.41, "neighbours_at_the_top_Å": "H 1.56, H 2.02, Si 2.21, Si 2.74", "next_site_eV": 3.07, "neighbours_there_Å": "H 1.58, C 1.97, Si 2.23, N 2.33", "guest_moves_Å": 2.5, "film's_largest_move_Å": 2.9, "lesser_sites_passed": 1}], "film's_bonds_changed_at_the_end": {"broken": {"Si–H": 2, "Si–C": 1, "C–H": 2}, "made": {"Si–H": 3, "C–H": 2}}, "lasting_change_in_the_film_eV": 3.94}}}, "doubts": ["Some of these results are doubtful; see the notes after them."], "notes_on_the_results": {"doubts": ["In cell 3 the guest leaves the film damaged, so a lower way probably exists, which may be a collective one.", "In cell 3 a clearly lower chain also goes 10 Å, but was followed only as far as a shallow site, so the barrier may be too high.", "The search in cell 3 was still finding lower chains or sites near its end.", "At the highest top in cell 4, the state in HSE06 and DD-PBE0 has a moment of about 2 μB, but the structure was found with 0.", "In cell 4 the guest leaves the film damaged, so a lower way probably exists, which may be a collective one."]}, "run_times": ["further relaxations at one charge, in r²SCAN at the searches' cutoff, in our DFT code, 4 runs (141 atoms): 77 to 111 s each on one H200.", "a stretch of the search for hops, in r²SCAN at the searches' cutoff, in our DFT code, 8 runs (141 atoms): 309 to 2,587 s each on one H200.", "searches for saddles and their ends with a learned potential, and not DFT, 8 runs (141 atoms): 497 to 929 s each on one shared H100.", "saddles from proposed paths, in r²SCAN at the searches' cutoff, in our DFT code, 4 runs (141 atoms): 252 to 359 s each on one H200.", "bands that could complete a lower chain, in r²SCAN at the searches' cutoff, in our DFT code, 3 runs (141 atoms): 68 to 119 s each on one H100.", "single points in r²SCAN, with the search for lower states, in our DFT code, 16 runs (140 to 141 atoms): 60 to 1,102 s each on 8 vCPUs (AMD EPYC, AMD EPYC 9755, Intel Xeon, Intel Xeon 6975P-C).", "single points in r²SCAN, then r²SCAN+rVV10, then PBEsol, with the search for lower states, in our DFT code, 10 runs (141 atoms): 103 to 783 s each on 8 vCPUs (AMD EPYC, AMD EPYC 9755, Intel Xeon).", "single points in HSE06, then DD-PBE0, with the search for lower states, in our DFT code, 8 runs (141 atoms): 339 to 1,579 s each on 16 vCPUs (AMD EPYC, Intel Xeon).", "relaxations of the film with the guest taken out, in r²SCAN at the searches' cutoff, in our DFT code, 4 runs (140 atoms): 189 to 960 s each on 4 vCPUs (AMD EPYC, AMD EPYC 9755, Intel Xeon).", "a stretch of the search for hops, in r²SCAN at the searches' cutoff, in our DFT code, 2 runs (141 atoms): 584 to 2,101 s each on one H100.", "single points in HSE06, then DD-PBE0, with the search for lower states, in our DFT code, 2 runs (141 atoms): 40 to 63 s each on one H100."]}